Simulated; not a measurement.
{"formula": "Ge", "space_group": "Fd-3m", "property": "the optical frequencies, with the atoms that move in each", "method": {"name": "lattice dynamics at Γ, starting from the crystal as relaxed in rVV10", "program": "VASP 6.6.1", "run_in": "rVV10", "as_run": ["VASP calculated the vibrations at Γ from displacements in rVV10, for the relaxed crystal."], "in_general": "The harmonic frequencies at the zone centre of the primitive cell are calculated in the ground state's own method and magnetic order, for a metal or an insulator. They leave out the longitudinal shift, anharmonicity and the rest of the zone, so they can't show that a crystal is stable. Against 15 or more crystals' measurements, r²SCAN's and HSE06's highest frequency was typically 2 or 3% off, more if soft. Our DFT code gives the force constants, or VASP the forces on displaced atoms, from which our own scripts take them. The scripts impose the crystal's symmetry and the acoustic sum rule, and find the modes."}, "notes": ["VASP calculated the vibrations at Γ from displacements in rVV10, for the relaxed crystal."], "values": {"lowest_optical_vibration_at_Γ_in_cm⁻¹": 262, "highest_vibration_at_Γ_without_the_longitudinal_shift_in_cm⁻¹": 262}, "structure": {"origin_choice": 2, "cell": {"a": 5.809}, "sites": [["Ge", "8a", 0.125, 0.125, 0.125]], "relaxed_in": "rVV10", "starting_structure": "a measured one from the Crystallography Open Database"}, "notes_on_the_results": {"notes": ["Optical vibrations at Γ in cm⁻¹: 262 (×3).", "The root mean square of all the frequencies at Γ, with the three acoustic ones as zero, is 185 cm⁻¹."]}, "run_times": {"this_calculation": ["VASP, rVV10 forces in one displaced cell for Γ phonons (2 atoms, 16×16×16 k-mesh): 93 s on 16 vCPUs (Intel Xeon)."]}}